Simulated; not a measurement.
{"property": "capture of carriers at a defect's level", "host": "4H-SiC", "formula": "SiC", "space_group": "P6_3mc", "defect": "Cl on a site of C next to an interstitial H", "symbol": "Cl_C–H_i", "level": "(0/-1)", "lies_on": "the hexagonal site of C", "series": ["Capture at the levels of Cl_C–H_i in 4H-SiC", "Capture at the (0/-1) level of Cl_C in 4H-SiC, alone and with a neighbouring defect", "Capture at the (0/-1) level of H_i in 4H-SiC, alone and with a neighbouring defect"], "method": "Every value is calculated by DFT, and not measured, in our plane-wave PAW DFT code. Each is under its method's name: the screened hybrid HSE06; DD-r²SCAN, which is r²SCAN with a share of 1/ε∞ = 0.151 of unscreened exact exchange; the middle-range hybrid HISS; or plain r²SCAN, whose gap is too narrow. The cell has 160 sites, on r²SCAN's lattice, with a shifted 2×2×2 k-mesh and smooth cutoffs centred on 480 eV (HSE06 and HISS) and 510 eV (DD-r²SCAN and r²SCAN). Each charge's start came from a search of many sites, shapes and spins in r²SCAN and HSE06, on an earlier build. HSE06 relaxed those starts. To find two states that a downhill path joins, one charge's structure is then given the other charge and relaxed. Each method relaxed both states at those spins, and followed each along the line through the minima, with closed shells kept unpolarised. Lower electronic states were searched for at both minima's structures, and not at the other points. The points take a looser SCF tolerance than the default, which moved a test's energy by under 0.2 meV. Where the carrier leaves its orbital on the defect, the difference of the two curves is extended as a straight line. Levels have Kumagai and Oba's correction (Phys. Rev. B 89, 195205), and count from that method's own band edges. The ions beyond the cell are added, as a second vibration that a point charge displaces, to the relaxation energies, Huang–Rhys factors, light, barriers and cross-sections. Cross-sections follow Alkauskas, Yan and Van de Walle (Phys. Rev. B 90, 075202), on each method's anharmonic curves. All take HSE06's electron–phonon coupling with the bands within 26 meV of the edge, uncorrected for the cell's charge, and a point charge's Sommerfeld factor at HSE06's harmonic mean mass. That analysis is by our own code. There is no spin–orbit coupling, dispersion term, vibrational entropy or narrowing of the gap by vibrations.", "lab_check": {"result": "This kind missed most of the marks that were set before it was compared with measurements. Only its levels passed. The figures are HSE06's, mostly for Si, Ge and GaN, and no gate oxide or silicon nitride was checked.", "levels": "Passed in HSE06 and DD-r²SCAN, and missed in the other two. 55 of 57 were found, and missed by 0.13 eV on average (10% of the gap), and by up to 0.67. DD-r²SCAN's missed by 0.13, HISS's by 0.18 and r²SCAN's by 0.28. Differences within a host missed by 0.14 eV, which is 90% of their mean size, though those over 0.2 eV had the right sign in 93% of pairs. The only three in oxides (Ga₂O₃ and ZnO) were all about 0.4 eV too shallow (34 to 71% of their depth). HSE06's gaps of GaN and AlN are 8% too narrow, and the other hybrids' 5 to 16% too wide. Oxides' gaps may be further off.", "relaxation_energies": "Missed. 20 were too large by 0.17 eV on average (53% of the measured mean), as an offset and not a factor, and the other hybrids' were larger still. In GaN about 0.07 eV of that comes from how the measured ones are defined. Changes within a host were good to 28%, and those over 0.1 eV had the right sign in 96% of pairs. Ten phonon energies were 37% too low, largely as they leave out the ions beyond the cell.", "light": "Missed. All 16 energies were too low, by 0.45 eV on average (17%; DD-r²SCAN's missed by 12% and HISS's by 11%) and by up to 1.3 in ZnO, though changes over 0.2 eV within a host all had the right sign. Ten widths in GaN were within 11% on average, but their order was unreliable.", "cross_sections": "Missed badly. 30 of 44 got a value. The 16 that release under three times their relaxation energy were off by a median factor of 10, and by up to 10⁵. The other 14 were off by a median factor of about 6,000, and by up to 10¹⁰ or more, nearly all too low, as were all 7 at attractive centres.", "barriers": "Missed. The cross-sections' own had a value for only 11, which missed by 0.02 eV on average, or as much as their size. Of the 16 classical barriers on the curves, 8 were under 0.1 eV, and the rest were 0.12 to 2.3 eV. So a high barrier or a small cross-section here doesn't show that the real capture is slow."}, "known_error": "A random sample, of 69 levels of 25 defects, was repeated in HSE06 in a cell about twice as large, at one k-point. In gaps over 2 eV the levels moved by 0.3% of the gap on average, the relaxation energies by 1.5% of their mean and the barriers by 5% of theirs. In narrower gaps those were 1.3%, 7% and 27%, the last mostly in a few cases. Cross-sections typically moved under twofold, but at worst by over 10⁵ (in Ge). By the later, fuller set of those repeats, about one in nine distances between the minima, and one in seven Huang–Rhys factors, moved by 10% or more. Searching 26 crossings in all coordinates changed their barriers by about 20% of their mean, and lowered 5 by over 0.1 eV. In a small cell, VASP's HSE06 repeated 172 sums of the two relaxation energies to 0.3% of their mean in the wider gaps, and to 0.5% in the narrower. In one more it ended in another electronic state, and was 55% higher. A barrier that rests on an extended curve is rough. Searching 61 defects again, with three times the random moves, found a lower state at 7 of their 183 stable charges (4%).", "definitions": "Q is the mass-weighted distance along the straight line from the higher charge's minimum (x = 0) to the lower's (x = 1). A charge's relaxation energy is its energy at the other's structure above its own minimum. Its phonon energy is from the cell's curvature along Q about that minimum, and its Huang–Rhys factor counts the phonons in its relaxation. A barrier on the curves is the least classical energy at which the two states meet, with the carrier at its band's edge. Tunnelling or a crossing off the line can make a real activation energy far lower, and a repulsive centre's field adds to it. Marcus's is (released − λ)²/4λ, for the mean relaxation energy λ, where the two are within twofold. A capture is inverted if it releases more than the final charge's relaxation energy. Light's energies are vertical ones, between the level and that band's edge. They're given where they lie in the gap and both charges keep the carrier on the defect, and don't show that it glows. A width is at half height, for a Gaussian. It takes one vibration along the line for all those in the cell, and so is narrower than they would give wherever soft and stiff ones both take part. A cross-section is for direct capture by many phonons alone, into one final structure, and is the coefficient over √(3kT/m), with the density-of-states mass. It leaves out capture through excited or hydrogen-like states, other vibrations, Auger capture and light, so a real one can be far larger. The carrier is taken to be in its band, though many oxides trap holes by themselves. A host's atom between the sites, with an empty site beside it, has sometimes just swung aside by about 1 Å, with its bonds whole. A small v is a vacancy.", "notes_with_values_in_HSE06_unless_they_name_another_method": ["Some of these results are doubtful; see the notes after them."], "band_gap_eV": {"HSE06": 3.14, "DD-r²SCAN": 3.5, "HISS": 3.68, "r²SCAN": 2.61}, "level_above_valence_band_eV": {"HSE06": 3.02, "DD-r²SCAN": 3.09, "HISS": 3.38, "r²SCAN": 2.53}, "distance_between_the_minima_u½Å": {"HSE06": 1.46, "DD-r²SCAN": 1.52, "HISS": 1.55, "r²SCAN": 1.45}, "longest_move_of_an_atom_Å": {"HSE06": 0.25, "DD-r²SCAN": 0.26, "HISS": 0.27, "r²SCAN": 0.25}, "part_of_each_relaxation_energy_from_ions_beyond_the_cell_eV": 0.09, "states": [{"charge": 0, "net_spin_μB": 0, "structure_in_HSE06": "One Cl lies on a 4-fold site of C, with 4 Si at 2.21 to 2.62 Å. One H lies between the sites, with 1 Si at 1.48 Å. Those two atoms are 3.93 Å apart. Of the host's other atoms, these have drawn together: Si–Si from 3.08 to 2.50 Å, Si–Si from 3.08 to 2.48 Å and Si–Si from 3.08 to 2.47 Å.", "relaxation_energy_eV": {"HSE06": 0.61, "DD-r²SCAN": 0.69, "HISS": 0.76, "r²SCAN": 0.54}, "phonon_energy_meV": {"HSE06": 51, "DD-r²SCAN": 53, "HISS": 54, "r²SCAN": 50}, "Huang_Rhys_factor": {"HSE06": 11.0, "DD-r²SCAN": 12.0, "HISS": 13.0, "r²SCAN": 9.9}}, {"charge": -1, "net_spin_μB": 1, "structure_in_HSE06": "One Cl lies on a 4-fold site of C, with 4 Si at 2.16 to 2.62 Å. One H lies between the sites, with 1 Si at 1.49 Å. Those two atoms are 3.89 Å apart. Of the host's other atoms, these have drawn together: Si–Si from 3.08 to 2.49 Å, Si–Si from 3.08 to 2.48 Å and Si–Si from 3.08 to 2.47 Å.", "relaxation_energy_eV": {"HSE06": 0.46, "DD-r²SCAN": 0.59, "HISS": 0.6, "r²SCAN": 0.47}, "phonon_energy_meV": {"HSE06": 46, "DD-r²SCAN": 48, "HISS": 49, "r²SCAN": 46}, "Huang_Rhys_factor": {"HSE06": 8.9, "DD-r²SCAN": 11.0, "HISS": 11.0, "r²SCAN": 9.0}}], "electron_capture": {"reaction": "Cl_C–H_i(0) + e⁻ → Cl_C–H_i(-1)", "centre": "neutral", "energy_released_eV": {"HSE06": 0.12, "DD-r²SCAN": 0.42, "HISS": 0.3, "r²SCAN": 0.08}, "barrier_rests_on_an_extended_curve_in": "DD-r²SCAN", "barrier_on_the_curves_eV": {"HSE06": 0.09, "DD-r²SCAN": 0.02, "HISS": 0.06}, "Marcus's_barrier_eV": {"HSE06": 0.08, "DD-r²SCAN": 0.02, "HISS": 0.05, "r²SCAN": 0.09}, "absorbed_light_that_frees_the_carrier_eV": {"HSE06": 0.74, "DD-r²SCAN": 1.11, "HISS": 1.07, "r²SCAN": 0.62}, "direct_multiphonon_cross_section_at_300_K_cm²": {"HSE06": 1.4e-16, "DD-r²SCAN": 2.2e-15, "HISS": 5.7e-16, "r²SCAN": 5.8e-17}, "its_range_among_the_hybrids_in_decades": 1.2, "in_HSE06": {"coupling_eV_per_u½Å": 0.034, "coupling_taken_at": "Cl_C–H_i(-1)", "Sommerfeld_factor_at_300_K": 1.0, "coefficient_at_300_K_cm³_per_s": 2.8e-09, "cross_section_cm²": {"150 K": 8.2e-17, "450 K": 2.1e-16}, "its_activation_energy_near_300_K_eV": 0.03}}, "hole_capture": {"reaction": "Cl_C–H_i(-1) + h⁺ → Cl_C–H_i(0)", "centre": "attractive", "energy_released_eV": {"HSE06": 3.02, "DD-r²SCAN": 3.09, "HISS": 3.38, "r²SCAN": 2.53}, "barrier_rests_on_an_extended_curve_in": "HSE06 and r²SCAN", "barrier_on_the_curves_eV": {"HSE06": "over 2.5", "DD-r²SCAN": "not found, as too few points count", "HISS": "not found, as the level stops moving", "r²SCAN": "over 2.5"}, "Marcus's_barrier_eV": {"HSE06": "over 2.5", "DD-r²SCAN": 2.34, "HISS": "over 2.5", "r²SCAN": 2.03}, "emitted_light_eV": {"HSE06": 2.4, "DD-r²SCAN": 2.4, "HISS": 2.61, "r²SCAN": 1.99}, "its_width_at_0_K_eV": {"HSE06": 0.4, "DD-r²SCAN": 0.4, "HISS": 0.44, "r²SCAN": 0.36}, "doubts_on_the_cross_section": "In HSE06 the capture releases over three times its relaxation energy, where one vibration gives far too little, and other routes usually take over. An attractive centre often captures much faster through its hydrogen-like states.", "direct_multiphonon_cross_section_at_300_K_cm²": {"HSE06": "under 1e-24", "r²SCAN": "under 1e-24"}, "in_HSE06": {"coupling_eV_per_u½Å": 0.002, "coupling_taken_at": "Cl_C–H_i(-1)", "Sommerfeld_factor_at_300_K": 13.0}}, "agreement_between_methods": {"the_level_lies": {"in the gap's upper half": "HSE06, DD-r²SCAN, HISS and r²SCAN"}, "the_lower_barrier_on_the_curves_is": {"the electron's": "HSE06 and r²SCAN"}, "the_electron's_capture_is": {"not inverted": "HSE06, DD-r²SCAN, HISS and r²SCAN"}, "the_hole's_capture_is": {"inverted": "HSE06, DD-r²SCAN, HISS and r²SCAN"}, "range_of_λ_among_the_hybrids_as_percent_of_its_mean": 23}, "atoms_in_HSE06": {"orbital_that_takes_the_carrier": "By Löwdin's projections at x = 0.5 and one k-point, which can make like atoms differ, it has 28% on Si5 (mostly p), and 25% on the half of the atoms that is furthest from the defect.", "bonds_and_near_distances_that_change_most_Å_from_0_to_-1": ["Si5–Cl1 2.208 → 2.467", "Si5–Si7 2.864 → 2.637", "Si5–Si8 2.859 → 2.640", "Si6–Cl1 2.212 → 2.156", "Si1–Cl1 2.449 → 2.397", "Si7–C8 1.876 → 1.904"], "columns": "atom | place at x = 0, in Å from the defect's middle | move to x = 1, in Å | moments at x = 0 and 1, in μB | Bader charges likewise", "nearest_atoms": ["Cl1 | 0.00 0.00 1.96 | -0.01 0.01 -0.02 | 0.00 0.02 | -0.89 -0.87", "H1 | 0.00 0.00 -1.96 | 0.00 0.00 0.02 | 0.00 0.00 | -0.81 -0.81", "Si1 | 0.00 0.00 -0.49 | 0.00 0.00 0.04 | 0.00 0.00 | 2.84 2.85", "Si2 | 0.00 -1.79 -2.49 | 0.00 0.01 0.01 | 0.00 0.00 | 2.86 2.86", "Si3 | 1.54 0.89 -2.49 | -0.01 0.00 0.01 | 0.00 0.00 | 2.86 2.86", "Si4 | -1.55 0.89 -2.50 | 0.00 0.00 0.01 | 0.00 0.00 | 2.86 2.86", "C1 | 0.00 1.80 -3.10 | 0.00 0.00 0.00 | 0.00 0.00 | -2.83 -2.84", "C2 | 1.57 -0.91 -3.11 | 0.00 0.00 0.00 | 0.00 0.00 | -2.83 -2.84", "C3 | -1.57 -0.91 -3.12 | 0.00 0.00 0.00 | 0.00 0.00 | -2.83 -2.83", "Si5 | 1.80 1.05 2.69 | 0.20 0.12 0.09 | 0.00 0.25 | 2.85 2.43", "Si6 | -1.81 1.05 2.69 | 0.03 -0.03 -0.02 | 0.00 0.00 | 2.85 2.86", "C4 | 0.00 -1.84 -0.57 | 0.00 0.00 0.00 | 0.00 0.00 | -2.84 -2.85", "C5 | -1.60 0.92 -0.57 | -0.01 0.00 0.00 | 0.00 0.00 | -2.85 -2.85", "C6 | 1.60 0.92 -0.57 | 0.00 0.00 0.00 | 0.00 0.00 | -2.85 -2.85", "C7 | 1.56 0.91 4.49 | -0.02 -0.01 0.04 | 0.00 0.04 | -2.87 -2.93", "Si7 | 3.11 1.80 5.13 | -0.01 0.00 -0.03 | 0.00 0.07 | 2.85 2.83", "Si8 | 3.11 3.59 2.58 | -0.01 -0.03 0.01 | 0.00 0.07 | 2.86 2.84", "C8 | 3.08 1.78 7.00 | 0.00 0.00 -0.01 | 0.00 0.01 | -2.86 -2.86"]}, "curves_in_HSE06": {"columns": "x | Q in u½Å | the cell's energy in eV above its own minimum, of Cl_C–H_i(0) | of Cl_C–H_i(-1). Brackets mark a point that the curve leaves out, as one charge's electrons are changing their state there or before it, and a dash one that wasn't obtained.", "points": ["-1.63 | -2.38 | 2.652 | –", "-1.26 | -1.85 | 1.442 | –", "-0.88 | -1.29 | 0.636 | –", "-0.48 | -0.70 | 0.169 | (0.598)", "0.00 | 0.00 | 0.000 | (0.372)", "0.25 | 0.37 | 0.040 | 0.241", "0.50 | 0.73 | 0.149 | 0.117", "0.75 | 1.10 | 0.315 | 0.031", "1.00 | 1.46 | 0.524 | 0.000", "1.54 | 2.25 | 1.074 | 0.167", "2.01 | 2.93 | 1.688 | 0.557", "2.88 | 4.22 | (3.500) | 1.852", "3.16 | 4.63 | – | 2.627"]}, "host_crystal": {"primitive_cell_Å": ["3.0779 0.0000 0.0000", "-1.5390 2.6655 0.0000", "0.0000 0.0000 10.0772"], "supercell_matrix": [[0, 4, 0], [2, -1, -1], [-5, -2, 0]], "nearest_image_Å": 12.3, "means_over_directions_in_r²SCAN": {"optical_permittivity": 6.64, "static_permittivity": 10.0, "mean_longitudinal_optical_phonon_meV": 121}, "masses_of_one_band_and_valley_in_HSE06": {"electron": {"density_of_states": 0.35, "harmonic_mean": 0.34}, "hole": {"density_of_states": 1.6, "harmonic_mean": 0.68}}}, "notes_on_the_results": {"notes_with_values_in_HSE06_unless_they_name_another_method": ["At the other charge's structure Cl_C–H_i(0) has a lower electronic state than the one whose values are given: by 0.06 eV in HSE06 (net spin 0 μB), 0.15 eV in DD-r²SCAN (net spin 0 μB), 0.11 eV in HISS (net spin 0 μB) and 0.09 eV in r²SCAN (net spin 0 μB).", "In HSE06, DD-r²SCAN and r²SCAN the curves leave out one or more points at or between the minima, from where the energy or slope breaks from their trend, so barriers beyond that are less sure.", "In HSE06, DD-r²SCAN, HISS and r²SCAN part of the carrier's orbital lies far from the defect's middle, so its values may depend on the cell's size.", "In HISS the level stops moving along the line before it reaches the valence band. An excited state, which an extended curve may follow, or other motions could still take it there, so this doesn't show that holes are captured slowly.", "In HISS the carrier changes its orbital on the defect between the minima. The curves keep to one orbital, so barriers beyond that change are less sure."]}, "run_times": ["HSE06 relaxation and search for lower electronic states in our DFT code, 3 runs (161 atoms): 26 to 31 s each on one H100.", "HSE06 in our DFT code: both charges' relaxations, the points of both curves, and the searches for lower electronic states (161 atoms): 196 s on one H100.", "HSE06 relaxation of the perfect supercell, and band edges in the primitive cell, in our DFT code (160 atoms): 14 s on one H200.", "HSE06 electron–phonon couplings with the band edges in our DFT code (161 atoms): 159 s on one H100.", "DD-r²SCAN in our DFT code: both charges' relaxations, the points of both curves, and the searches for lower electronic states (161 atoms): 363 s on one H100.", "DD-r²SCAN relaxation of the perfect supercell, and band edges in the primitive cell, in our DFT code (160 atoms): 15 s on one H200.", "HISS in our DFT code: both charges' relaxations, the points of both curves, and the searches for lower electronic states (161 atoms): 279 s on one H100.", "HISS relaxation of the perfect supercell, and band edges in the primitive cell, in our DFT code (160 atoms): 38 s on one H200.", "r²SCAN in our DFT code: both charges' relaxations, the points of both curves, and the searches for lower electronic states (161 atoms): 1,288 s on 32 vCPUs (AMD EPYC 9755).", "r²SCAN relaxation of the perfect supercell, and band edges in the primitive cell, in our DFT code (160 atoms): 17 s on 32 vCPUs (AMD EPYC)."]}